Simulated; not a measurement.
{"step": "a step that breaks Si94–H239, Si102–O177 and Si102–H238 and forms Si94–Si102, Si102–H239, O139–H238 and Hf166–O177, which the search gave in place of Si–H + H in a bond of the channel → bare Si + H₂, in a cell of charge +1", "site": "a dangling bond on Si, backed by two Si and one O", "place": "0.4 Å into the Si from interface 1, the upper (001) face of Si under HfO₂", "stack": "HfO₂ on Si(001)", "model": "The clean cell has 237 atoms and is 10.9 × 10.9 Å in the plane. It repeats 17 Å of Si and 14 Å of amorphous HfO₂, with no vacuum. The cell is a periodic stack of 17 Å of Si(001), at its own r²SCAN lattice in the plane, and 14 Å of amorphous HfO₂, of about 10.0 g/cm³. The channel's two faces have 24 Si–O and 4 Si–H bonds, and 2 Si–Si between their own atoms. The film has just enough oxygen to close every shell. The learned potentials NEP89 and PET-MAD melted the film and cooled it over about 160 ps, with restraints that kept the faces' chosen bonds, the layers and a small dipole, and kept it from crystallising. It was chosen from several such quenches for a clean gap and a weak field in the channel, in r²SCAN. r²SCAN made and undid 24 defects in it, to let it settle, and relaxed its atoms and its period. A real interface has many local structures, and this is only one model.", "method": "Plane-wave PAW DFT in our DFT code, with waves that fade out about a cutoff of 510 eV and end at 561, the one k-point (¼, ¼, ¼) and 0.01 eV of Gaussian smearing. A model of springs sketched routes for this step, with its possible partners and the sides from which they meet. PET-MAD and another learned potential followed those, and proposed 5 routes. The meta-GGA r²SCAN took a single point at each one's top, and relaxed the ends of each, with all atoms free in a fixed lattice. It ran a climbing-image nudged elastic band of five inner images on 3 of them, and the one with about the lowest top is given, with a preference for the named bonds and for low ends. The screened hybrid HSE06 then relaxed that route's ends and band again. The values in the double range-separated hybrid HISS are single points on HSE06's structures. A charge's periodic images are removed by this study's own solution of Komsa and Pasquarello's model for layered dielectrics. In each structure that model's Gaussian charge was moved across the layers by its fitted dipole over that charge, and by 4 Å at most. The dipole was fitted again there, and that correction is the one used unless it gave a lower energy. A band edge is the bulk's in the same functional, lined up by the potential in its layer. Every functional's start, top and end were solved with a search for lower electronic states. This is one step at one site of one model, and another mechanism can be lower. The energies have no vibrations, tunnelling or temperature.", "known_errors": "Against 10 measured activation energies of H₂'s reaction with dangling bonds and of the H's loss, with zero-point terms, HSE06 was 0.35 eV off on average (16% of their size). That missed our marks, but beat predicting no change between like cases. The others' mean misses were: HISS 0.36 eV (17%), r²SCAN 0.39 eV (18%). At the Si and Ge of a channel, its barriers counted from H₂ in the gas were on average 0.33 eV too low (21%), and its energies to free an H atom 0.48 eV too high (18%). Some of the measured barriers count from H₂ dissolved in the oxide, which could move that first error by 0.1 eV (6%) either way. Those are all in Si, SiGe, SiC or SiO₂, and no other material's, passivant's or step's energy was checked. This stack's HSE06 barrier for holes from Si into amorphous HfO₂, as a mean over its interfaces, is 0.20 eV (8%) under the median of 6 laboratories' measurements, which span 0.6 eV. This stack's HSE06 barrier for electrons from the valence edge of Si into amorphous HfO₂, as a mean over its interfaces, is 0.07 eV (2%) under one laboratory's measurement. In 162 cases drawn at random, a wider search from another seed found a top over 0.1 eV lower in r²SCAN for 11, by up to 1.05 eV (65% of its barrier). In 124 cases, VASP's r²SCAN barrier on the same structures differed by 0.01 eV on average (0.9%). A site alone was relaxed once from the clean stack's structure, with no search for lower forms. ", "notes": ["The path was begun for the named step, so a more direct one between these ends can be much lower.", "In HSE06 and r²SCAN the step between the relaxed ends differs from its name, as Si102–O177 also breaks, O139–H238 also forms and H238–H239 is parted at both ends.", "In HSE06 and r²SCAN H239 starts on Si94 alone, and not midway in a bond.", "The two paths differ in whether Hf166–O173 changes, so some of the functionals' spread may come from that."], "conventions": "The reaction energy is the end's less the start's. Each is this route's own local minimum, with the reactants or the products side by side, and their lowest form can lie well under it. Atoms keep their numbers in the clean stack, but for added ones and the site's own H, which follow those, and z runs across the layers. Each near atom is given in one periodic image, so a bond may cross the cell's edge. An IAO charge is an atom's charge in our DFT code's intrinsic atomic orbitals. This thin cell's gap is wider than the bulk's, so it can hold a carrier on atoms that it would leave in a thick layer.", "bonds_in_HSE06": {"broken": ["Si94–H239", "Si102–O177", "Si102–H238"], "formed": ["Si94–Si102", "Si102–H239", "O139–H238", "Hf166–O177"]}, "barrier_eV": {"HSE06": 2.75, "HISS": 3.03, "r²SCAN": 2.69}, "reverse_barrier_eV": {"HSE06": 2.03, "HISS": 2.21, "r²SCAN": 1.87}, "reaction_energy_eV": {"HSE06": 0.73, "HISS": 0.82, "r²SCAN": 0.82}, "eV over the neutral dangling bond alone, H₂ in the gas and a hole at the valence edge of Si": {"start": {"HSE06": -2.34, "HISS": -2.72, "r²SCAN": -2.07}, "top": {"HSE06": 0.42, "HISS": 0.31, "r²SCAN": 0.62}, "end": {"HSE06": -1.61, "HISS": -1.9, "r²SCAN": -1.25}}, "agreement_of_the_functionals": {"spread_of_the_barrier": "0.34 eV, or 12% of HSE06's barrier", "all_give_the_reaction_energy_one_sign": true}, "paths": {"HSE06": {"distance_along_it_angstrom": [0.0, 1.04, 2.12, 3.25, 4.33, 5.26, 6.15], "uncorrected_energy_eV": [0.0, 1.42, 1.62, 2.72, 2.05, 1.98, 0.72], "lengths_angstrom": {"Si81–H239": [3.12, 3.15, 3.13, 3.49, 4.22, 4.6, 4.47], "Si94–Si102": [3.88, 3.45, 3.09, 2.46, 2.32, 2.34, 2.35], "Si94–H239": [1.48, 1.53, 1.61, 2.03, 2.99, 3.32, 3.17], "Si102–O177": [1.68, 2.44, 3.32, 3.83, 4.05, 3.94, 3.86], "Si102–H238": [1.48, 1.46, 1.47, 1.59, 2.04, 2.12, 2.5], "Si102–H239": [2.46, 1.96, 1.63, 1.6, 1.97, 1.79, 1.5], "O139–H238": [2.58, 2.55, 2.62, 2.79, 2.52, 1.74, 0.97], "Hf166–O177": [3.36, 3.15, 2.41, 2.29, 2.35, 2.31, 2.3], "H238–H239": [2.18, 2.25, 2.2, 1.13, 0.78, 0.82, 1.67]}}, "r²SCAN": {"distance_along_it_angstrom": [0.0, 0.96, 2.0, 3.19, 4.19, 5.07, 5.92], "uncorrected_energy_eV": [0.0, 1.3, 1.58, 2.67, 2.07, 1.95, 0.82], "lengths_angstrom": {"Si81–H239": [3.12, 3.16, 3.14, 3.53, 4.22, 4.53, 4.47], "Si94–Si102": [3.88, 3.52, 3.13, 2.45, 2.32, 2.34, 2.35], "Si94–H239": [1.48, 1.52, 1.61, 2.08, 2.99, 3.26, 3.18], "Si102–O177": [1.68, 2.34, 3.26, 3.78, 4.0, 3.91, 3.83], "Si102–H238": [1.48, 1.47, 1.47, 1.59, 2.0, 2.13, 2.48], "Si102–H239": [2.46, 2.04, 1.63, 1.6, 1.95, 1.77, 1.5], "O139–H238": [2.55, 2.53, 2.59, 2.74, 2.47, 1.68, 0.98], "Hf166–O173": [2.8, 3.05, 3.38, 3.43, 3.42, 3.4, 3.43], "Hf166–O177": [3.34, 3.1, 2.39, 2.29, 2.32, 2.31, 2.31], "H238–H239": [2.18, 2.27, 2.24, 1.13, 0.77, 0.84, 1.65]}}}, "hydrogen's_vibrations_in_r²SCAN": {"moving_atoms_with_all_others_held": ["H238", "H239"], "harmonic_modes_per_cm": {"start": [517, 597, 765, 871, 2185, 2198], "top": ["1116i", 498, 610, 931, 1733, 1793], "end": [639, 705, 811, 900, 2062, 3373]}, "zero_point_energy_to_add_eV": {"barrier": {"H": -0.097, "D": -0.069}, "reverse_barrier": {"H": -0.181, "D": -0.128}, "reaction_energy": {"H": 0.084, "D": 0.06}}}, "rates": {"about": "Estimates as (kT/h) exp(−barrier/kT), with any zero-point term above, and with no entropy or tunnelling. They are for atoms that already lie as at that end, so the supply of a reactant isn't in them. A barrier under 0.15 eV has none, nor has a path with no top between its ends, or an end that is held or that lies over a dip. The isotope ratio is from the harmonic partition functions of the modes above. An error of 0.1 eV is a factor of 18 at 125 °C, and of 6 at 400 °C.", "forward at 125 °C": {"log10_per_second": {"HSE06": -20.7, "HISS": -24.2, "r²SCAN": -19.9}, "spread_in_decades": 4.3, "rate_over_that_with_D_for_every_moving_H": 2.5}, "forward at 400 °C": {"log10_per_second": {"HSE06": -6.7, "HISS": -8.8, "r²SCAN": -6.3}, "spread_in_decades": 2.5, "rate_over_that_with_D_for_every_moving_H": 1.9}, "reverse at 125 °C": {"log10_per_second": {"HSE06": -10.5, "HISS": -12.8, "r²SCAN": -8.5}, "spread_in_decades": 4.3, "rate_over_that_with_D_for_every_moving_H": 4.8}, "reverse at 400 °C": {"log10_per_second": {"HSE06": -0.7, "HISS": -2.0, "r²SCAN": 0.5}, "spread_in_decades": 2.5, "rate_over_that_with_D_for_every_moving_H": 2.6}}, "electrons_in_HSE06": {"gap of Si, eV": 1.13, "start": {"iao_charges": {"H238": -0.15, "H239": -0.1, "Si102": 1.09, "Si81": 0.0, "Si94": 0.04}}, "top": {"iao_charges": {"H238": 0.0, "H239": 0.13, "Si102": 0.76, "Si81": 0.01, "Si94": -0.12}}, "end": {"iao_charges": {"H238": 0.39, "H239": -0.15, "Si102": 0.65, "Si81": 0.01, "Si94": -0.14}}}, "ends_in_HSE06": {"start": [{"atom": "H238", "bonds_angstrom": {"Si102": 1.476}}, {"atom": "H239", "bonds_angstrom": {"Si94": 1.484}}, {"atom": "Si102", "bonds_angstrom": {"H238": 1.476, "O107": 1.648, "O177": 1.675, "Si93": 2.46}, "bond_angles_degrees": [106.0, 106.8, 108.0, 109.9, 111.3, 114.7]}, {"atom": "Si81", "bonds_angstrom": {"Si94": 2.326, "Si73": 2.345, "Si78": 2.359, "Si89": 2.383}, "bond_angles_degrees": [101.1, 104.8, 110.9, 111.8, 112.2, 115.5]}, {"atom": "Si94", "bonds_angstrom": {"H239": 1.484, "Si97": 2.303, "Si86": 2.319, "Si81": 2.326}, "bond_angles_degrees": [103.0, 107.4, 107.7, 109.3, 113.6, 115.6]}], "end": [{"atom": "H238", "bonds_angstrom": {"O139": 0.974}}, {"atom": "H239", "bonds_angstrom": {"Si102": 1.502}}, {"atom": "Si102", "bonds_angstrom": {"H239": 1.502, "O107": 1.67, "Si93": 2.342, "Si94": 2.346}, "bond_angles_degrees": [102.8, 109.1, 109.7, 109.8, 110.4, 114.6]}, {"atom": "Si81", "bonds_angstrom": {"Si94": 2.359, "Si73": 2.363, "Si78": 2.369, "Si89": 2.397}, "bond_angles_degrees": [103.2, 105.7, 109.2, 109.6, 111.4, 117.3]}, {"atom": "Si94", "bonds_angstrom": {"Si97": 2.314, "Si86": 2.327, "Si102": 2.346, "Si81": 2.359}, "bond_angles_degrees": [103.4, 103.8, 105.9, 112.0, 112.8, 117.7]}]}, "near_atoms_in_HSE06_angstrom": {"start": {"H239": [-0.56, 0.09, -1.02], "H238": [-0.74, 0.72, 1.06], "Si102": [-2.18, 0.64, 0.75], "Si94": [0.3, -0.74, -1.9], "O108": [1.61, -1.61, 0.9], "O107": [-2.62, -0.94, 0.52], "Si97": [1.32, -2.32, -0.57], "O227": [1.57, 0.76, 2.73], "O139": [-0.88, -1.19, 2.79], "Si81": [1.79, 0.67, -2.99], "O106": [0.18, -3.43, 0.1], "Si93": [-2.54, 1.96, -1.29], "Hf236": [0.25, -2.74, 2.16], "O199": [-0.55, 1.7, 3.52], "Si86": [-1.06, -2.03, -3.28], "Si89": [3.14, 2.03, -1.57], "Hf146": [1.1, 2.77, 2.87], "Si101": [-3.55, -2.07, -0.24], "Hf185": [0.15, -0.07, 4.27], "O145": [1.48, -1.71, 3.68], "O177": [-2.99, 1.21, 2.1], "Si78": [0.31, 2.0, -4.26], "Hf166": [-2.61, -1.69, 3.77], "Hf163": [-2.16, 2.98, 3.3], "Si103": [-4.03, 3.28, -0.02], "O114": [-3.43, 3.86, 1.4], "Si73": [3.09, -0.75, -4.33], "O105": [-5.13, 2.08, 0.43], "O219": [-1.79, -0.24, 4.98]}, "top, those over 0.1 Å from the start": {"H239": [0.0, 0.0, 0.0], "H238": [-0.59, 0.64, 0.73], "Si102": [-1.52, 0.15, -0.47], "Si94": [0.27, -0.83, -1.84], "O108": [1.53, -1.68, 0.93], "O107": [-2.41, -1.04, 0.18], "Si97": [1.31, -2.44, -0.51], "Si93": [-2.48, 1.99, -1.56], "Hf236": [0.19, -2.77, 2.24], "Si101": [-3.53, -2.17, -0.37], "O177": [-3.05, 0.91, 2.96], "Hf166": [-2.78, -1.24, 3.72], "Hf163": [-2.19, 2.84, 3.41], "Si103": [-3.92, 3.1, 0.03], "O114": [-3.33, 3.64, 1.44], "O105": [-5.01, 1.89, 0.43], "O219": [-1.72, -0.19, 5.12]}, "end, those over 0.1 Å from the start": {"H239": [-0.68, 0.68, 0.8], "H238": [-1.06, -0.44, 1.98], "Si102": [-1.37, 0.16, -0.43], "Si94": [0.22, -0.82, -1.84], "O108": [1.56, -1.7, 0.92], "O107": [-2.39, -1.01, 0.19], "Si97": [1.31, -2.42, -0.55], "O139": [-0.97, -1.13, 2.66], "O106": [0.18, -3.55, 0.11], "Si93": [-2.46, 1.92, -1.53], "Hf236": [0.26, -2.86, 2.19], "Si101": [-3.48, -2.15, -0.35], "Hf185": [0.24, -0.09, 4.38], "O177": [-3.05, 0.88, 2.98], "Hf166": [-2.83, -1.27, 3.79], "Hf163": [-2.19, 2.83, 3.38], "Si103": [-3.9, 3.08, 0.0], "O114": [-3.31, 3.64, 1.43], "O105": [-5.0, 1.88, 0.47], "O219": [-1.69, -0.21, 5.12]}}, "other_routes_in_r²SCAN": ["Its top lies 0.05 eV over the given one's, and in it O139–H238 also forms and H238–H239 doesn't change as named.", "Its top lies 0.00 eV over the given one's, and in it Si102–H238 doesn't change as named and H238–H239 doesn't change as named.", "Its end relaxed to quite another structure."], "run_times": ["r²SCAN relaxation in our DFT code (237 atoms): 120 s on 16 vCPUs (AMD EPYC).", "r²SCAN single point with a search for lower states in our DFT code, 5 runs (236 to 238 atoms): 243 to 520 s each on 16 vCPUs (AMD EPYC, Intel Xeon, Intel Xeon 6975P-C).", "sketches of the reaction's routes from a model of springs: 5 s on 2 vCPUs (Intel Xeon).", "searches for saddles and their ends with a learned potential, and not DFT (238 atoms): 18 s on one shared H100.", "r²SCAN single point in our DFT code, 5 runs (238 atoms): 92 to 166 s each on 16 vCPUs (AMD EPYC 9755, Intel Xeon, Intel Xeon 6975P-C).", "r²SCAN relaxation of a reaction's end in our DFT code, 11 runs (236 to 238 atoms): 140 to 686 s each on 16 vCPUs (AMD EPYC, AMD EPYC 9755, Intel Xeon).", "search of the reaction's routes with the learned potential PET-MAD (238 atoms): 369 s on 16 vCPUs (Intel Xeon).", "r²SCAN elastic band in our DFT code, 3 runs (238 atoms): 1,136 to 2,964 s each on 16 vCPUs (AMD EPYC, Intel Xeon).", "HSE06 relaxation in our DFT code (237 atoms): 712 s on 16 vCPUs (AMD EPYC).", "HSE06 single point with a search for lower states in our DFT code (237 atoms): 1,194 s on 32 vCPUs (AMD EPYC).", "HSE06 relaxation of a reaction's end in our DFT code (238 atoms): 18 s on one H100.", "HSE06 relaxation of a reaction's end in our DFT code (238 atoms): 1,006 s on 16 vCPUs (Intel Xeon).", "HSE06 elastic band in our DFT code (238 atoms): 155 s on one H100.", "HSE06 single point with a search for lower states in our DFT code, 3 runs (238 atoms): 61 to 62 s each on one H100.", "HSE06 relaxation of a reaction's end in our DFT code (236 atoms): 29 s on one H200.", "HSE06 single point with a search for lower states in our DFT code (236 atoms): 47 s on one H200.", "HISS single point with a search for lower states in our DFT code, 3 runs (238 atoms): 78 to 80 s each on one H100.", "HISS single point with a search for lower states in our DFT code (237 atoms): 1,365 s on 32 vCPUs (AMD EPYC).", "HISS single point with a search for lower states in our DFT code (236 atoms): 64 s on one H200.", "r²SCAN displacements of hydrogen in our DFT code, 3 runs (238 atoms): 567 to 661 s each on 16 vCPUs (Intel Xeon)."]}